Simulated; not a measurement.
{"what": "Modifying a surface, as before an etch: O replaced by S, on bare monoclinic HfO₂(-111)", "coverage": "9 exchanges in the cell, which is 6.9 per nm², or 3 for each (1×1) cell of the unreconstructed face", "series": "The coverage changes, through 1, 2, 4, 7, 9 and 14 in the cell.", "method": "Plane-wave PAW DFT in our DFT code, with a smooth cutoff centred on 570 eV, a Γ-centred 2×2 mesh, a dipole correction, and Gaussian smearing of 0.02 eV, extrapolated to zero. Slabs and gases were relaxed in r²SCAN+rVV10. RPBE, rev-vdW-DF2 and HSE06 are single points on the r²SCAN+rVV10 structures and lattice, and of those only rev-vdW-DF2 has dispersion. The cell keeps the untreated lattice, so a modified layer can be strained. Energies have no zero-point, thermal or spin–orbit terms, and none is a barrier. Each slab's energy had a search for lower electronic states, spin-polarised ones included (a lighter one in HSE06). Each gas is the lowest of a few shapes, in each functional's own lowest spin, which needn't be the measured ground state.", "starting_surface": "Hf₃₆O₇₂, over 131.0 Å². The slab was cut from the bulk crystal, with 3 trilayers, of which the lowest is held. Its back is bare and relaxed.", "search": "Basin hopping with short anneals, on the learned potentials PET-MAD-XS and PET-MAD-S (1.6), which have no spin, tried 13,783 structures, with the added atoms on the surface, in its bonds and beneath it. From the lowest, 200 more were tried on another learned potential. The lowest structures on like materials were also tried here, first on a learned potential. The surface's own atoms could move, but none was added or lost beyond the exchange, which fixes only the net composition. A structure didn't count if a molecule had come off, if two like added atoms had bonded, if one lay among the held atoms, or if it stood over 6 Å above the starting top. DFT calculated 18 of them and relaxed 10, with PET-MAD-S choosing the optimiser's steps. The lowest in this cell needn't be the real surface's form, nor one that it can reach.", "known_errors": "This surface's values haven't been checked against measurements. On elemental metals, r²SCAN+rVV10 overbound 14 measured adatoms by a mean 12% of their bonds (0.41 eV), and RPBE erred by 5%. Against nine measured enthalpies of reactions among main-group gases, the bare electronic energies were off by a mean 2% (0.16 eV) in r²SCAN+rVV10, 8% in RPBE, 5% in rev-vdW-DF2 and 2% in HSE06. Against four of tungsten's fluorides, which also lack spin–orbit coupling, r²SCAN+rVV10 overbound by a mean 7% (0.9 eV). Removal energies haven't been checked against measurements, and aren't etch rates. They can jump by several eV between coverages, with how well the hole heals. Of about 1,600 whose remaining atoms another calculation also reached, a fifth were over 10% lower with the rest in its lowest known form. RPBE's removal energies can be far below the others'. In one test each on Si, TiN and HfO₂, relaxing the slabs in RPBE at its own volume raised them by 1, 5 and 19% (up to 0.65 eV), which closed under a fifth of that difference. A second search, twice as hard and from another seed, ended over 0.05 eV a cell above or below the first in 3 of 78 plain overlayers, and in 33 of 76 rebuilt layers. Those 33 differed by a median 3% of the mean reaction energy (0.04 eV), and four by over 10%. On the same structures and one k-point, VASP differed from our DFT code by a mean 0.7% in both 173 reaction energies (0.01 eV) and 100 removal energies (0.03 eV). Lower structures can still have been missed. A rebuilt layer's shift of levels depends on the structure that its search ended in, which all the methods share. In 76 such layers a second search moved it by a mean 22% (0.24 eV) in r²SCAN+rVV10, and by up to 2 eV, with a change of sign. It moved 78 plain overlayers' shifts by a mean 4%, and seven of those by 0.05 to 0.5 eV.", "lowest_structure_in_r²SCAN+rVV10": "Back bonds broken in the cell, besides those of the atoms that were exchanged: 3. Added atoms that lie beneath a neighbour: 2. Atoms other than H, N, O, S and halogens that lie over 1.2 Å from the starting places that they best match: 1 Hf (up to 1.5 Å). A structure with no broken back bond, and no added atom beneath a neighbour, is within 0.01 eV for each added atom, which is too near to rank.", "reaction_energies_eV (negative is downhill)": [{"reaction": "O(surface) + H₂S(g) → S(surface) + H₂O(g)", "mean_from_the_starting_surface": {"r²SCAN+rVV10": 0.29, "RPBE": 0.32, "rev-vdW-DF2": 0.31, "HSE06": 0.22}, "methods_on_its_sign": "they agree", "mean_from_7_to_9_in_the_cell": {"r²SCAN+rVV10": 0.83, "RPBE": 0.41, "rev-vdW-DF2": 0.7, "HSE06": 0.64}}, {"reaction": "O(surface) + 1/2 S₂(g) → S(surface) + 1/2 O₂(g)", "mean_from_the_starting_surface": {"r²SCAN+rVV10": 1.96, "RPBE": 1.91, "rev-vdW-DF2": 1.96, "HSE06": 1.9}, "methods_on_its_sign": "they agree"}], "the_modified_layer": {"about": "All in r²SCAN+rVV10, as means over each group. For the surface's own atoms, two numbers are the values before and after the modification. Bonds are judged by distance. A back bond joins two of the starting surface's atoms, other than H and terminal groups, and counts as broken once it's 25% longer or another atom has gone into it. ICOHP (more negative for a stronger covalent bond, and not a bond energy) and the bond order ICOBI come from our DFT code's own, still provisional projection, and compare only between bonds of the same elements. Bader's charges are left out where their basins are in doubt. Löwdin's depend on the projection, and show only trends.", "added_atoms": [{"atoms": "6 S, bonded to 3 Hf", "height_over_those_Å": 1.44, "Bader_charge_e": -1.17, "Löwdin_charge_e": -0.46, "S–Hf": {"length_Å": 2.594, "range_Å": [2.41, 2.84], "ICOHP_eV": -3.83, "ICOBI": 0.66}}, {"atoms": "2 S, bonded to 4 Hf, with at least one of those over 0.6 Å above it", "height_over_those_Å": -0.36, "Bader_charge_e": -1.25, "Löwdin_charge_e": -0.47, "S–Hf": {"length_Å": 2.626, "range_Å": [2.51, 2.77], "ICOHP_eV": -3.26, "ICOBI": 0.5}}, {"atoms": "1 S, bonded to 2 Hf", "height_over_those_Å": 1.5, "Bader_charge_e": -1.07, "Löwdin_charge_e": -0.39, "S–Hf": {"length_Å": 2.416, "ICOHP_eV": -5.34, "ICOBI": 1.02}}], "lowest_and_highest_added_atom_over_the_starting_top_Å": [-1.91, 1.27], "mean_distance_to_the_nearest_like_added_atom_Å": {"S": 3.41}, "the_surface's_atoms": [{"atoms": "6 Hf, bonded to 1 S of the added atoms", "rise_Å": -0.03, "Bader_charge_e": [2.7, 2.64], "change_of_Löwdin_charge_e": -0.1, "back_bonds_an_atom": {"before": 6.5, "kept": 5.5, "lost_in_the_exchange": 1.0}, "kept_back_bonds": {"to": "O", "length_Å": [2.137, 2.114], "ICOHP_eV": [-4.48, -4.67], "ICOBI": [0.539, 0.561]}}, {"atoms": "2 Hf, bonded to 2 S of the added atoms", "rise_Å": -0.02, "Bader_charge_e": [2.69, 2.57], "change_of_Löwdin_charge_e": -0.21, "back_bonds_an_atom": {"before": 6.0, "kept": 4.0, "lost_in_the_exchange": 2.0}, "kept_back_bonds": {"to": "O", "length_Å": [2.134, 2.077], "ICOHP_eV": [-4.58, -5.04], "ICOBI": [0.571, 0.623]}}, {"atoms": "3 Hf, bonded to 3 S of the added atoms", "rise_Å": 0.24, "Bader_charge_e": [2.69, 2.53], "change_of_Löwdin_charge_e": -0.27, "back_bonds_an_atom": {"before": 6.0, "kept": 3.3, "lost_in_the_exchange": 2.7}, "kept_back_bonds": {"to": "O", "length_Å": [2.113, 2.073], "ICOHP_eV": [-4.87, -5.13], "ICOBI": [0.619, 0.653]}}, {"atoms": "1 Hf, bonded to 4 S of the added atoms", "rise_Å": 0.98, "Bader_charge_e": [2.69, 2.46], "change_of_Löwdin_charge_e": -0.37, "back_bonds_an_atom": {"before": 6.0, "kept": 2.0, "broken": 1.0, "lost_in_the_exchange": 3.0}, "kept_back_bonds": {"to": "O", "length_Å": [2.078, 2.044], "ICOHP_eV": [-5.13, -5.31], "ICOBI": [0.613, 0.658]}}, {"atoms": "1 Hf, bonded to 5 S of the added atoms", "rise_Å": 1.47, "Bader_charge_e": [2.69, 2.2], "change_of_Löwdin_charge_e": -0.61, "back_bonds_an_atom": {"before": 7.0, "kept": 0.0, "broken": 2.0, "lost_in_the_exchange": 5.0}}], "broken_back_bonds_in_the_cell": 3}, "levels_eV": {"about": "The edges are the highest filled and lowest empty levels on the mesh, from the vacuum over the top face. The whole slab's are often states of its untreated back, so the upper half's take only levels with a third or more of their weight above about the starting slab's middle, and can jump by 1 eV or more as a level crosses that share. They are a thin slab's, which may be surface states, and aren't the bulk's ionisation energy or electron affinity.", "edges": {"r²SCAN+rVV10": {"before": {"whole_slab": [-6.84, -2.36], "upper_half": [-6.84, -2.36]}, "after": {"whole_slab": [-7.08, -4.08], "upper_half": [-7.08, -4.08]}}, "HSE06": {"before": {"whole_slab": [-7.53, -1.91], "upper_half": [-7.53, -1.91]}, "after": {"whole_slab": [-7.49, -3.77], "upper_half": [-7.49, -3.77]}}}, "rise_of_the_vacuum_level_over_the_held_atoms'_potential": {"r²SCAN+rVV10": 1.0, "RPBE": 1.01, "rev-vdW-DF2": 0.89, "HSE06": 1.02}}, "other_structures": {"others_that_r²SCAN+rVV10_relaxed_to_within_0.01_to_0.2_eV_a_cell": 4, "some_with_other_sites_or_bonds (which needn't be the next lowest)": [{"r²SCAN+rVV10_energy_above_this_one_eV_a_cell": 0.04, "added_atoms": "7 S bonded to 3 Hf; 2 S bonded to 2 Hf. Broken bonds of the surface's own: 0."}]}, "structure": {"about": "Relaxed in r²SCAN+rVV10, in Cartesian Å, and without its 45 deepest atoms.", "cell": [[11.87, 0.0, 0.0], [-4.945, 11.033, 0.0], [0.0, 0.0, 28.0]], "added": ["S 0.84 10.52 12.04", "S 0.62 6.90 11.72", "S 4.18 9.04 11.61", "S 4.07 4.90 11.36", "S 0.65 3.07 11.36", "S -2.23 8.99 11.23", "S 9.40 1.68 11.02", "S 2.92 7.15 9.10", "S 0.30 9.12 8.86"], "others": ["O 6.92 6.27 10.85", "Hf 1.87 8.75 10.82", "O 3.20 1.67 10.38", "Hf 1.77 5.07 10.31", "Hf -0.78 10.91 10.26", "O -2.32 5.36 10.26", "Hf 5.27 7.01 10.21", "Hf -1.27 3.62 9.78", "O 0.13 0.15 9.72", "O 6.49 3.69 9.70", "Hf 5.08 10.54 9.66", "O 6.19 8.76 9.62", "Hf -1.19 6.90 9.62", "Hf 4.51 3.09 9.61", "O 5.57 1.30 9.61", "Hf -3.78 9.35 9.37", "Hf 7.51 1.91 9.37", "O 0.01 5.21 9.35", "Hf 7.68 5.34 9.29", "Hf 1.44 1.69 9.24", "O 2.49 3.72 8.90", "O 3.21 11.03 8.90", "O -3.13 7.42 8.84", "O -2.44 10.86 8.73", "O 8.81 3.46 8.65", "O 5.92 6.18 8.45", "O -0.29 2.56 8.39", "O 5.21 10.28 7.64", "O 4.53 2.96 7.62", "O -1.12 6.62 7.60", "O 7.21 1.88 7.28", "O -3.98 9.29 7.25", "O 1.78 1.81 7.15", "O 8.02 5.50 7.11", "O 1.64 5.58 7.02", "Hf 8.37 0.02 6.78", "O 2.43 9.21 6.77", "Hf 2.75 3.84 6.76", "Hf -2.82 7.45 6.72", "O 9.63 1.66 6.53", "O 4.05 5.36 6.52", "O -1.57 9.04 6.50", "Hf -2.65 10.85 6.50", "Hf 8.53 3.48 6.48", "Hf 2.86 7.19 6.46", "O 4.28 0.38 6.43", "Hf 5.97 5.93 6.33", "O 4.88 7.77 6.32", "O -1.39 4.08 6.31", "Hf -0.30 2.21 6.28", "Hf 0.43 9.56 6.20", "Hf -0.12 5.68 6.05", "Hf 6.13 9.37 6.04", "Hf 5.47 2.03 6.04"]}, "beyond_DFT": {"method": "The RPA is exact exchange and the random-phase approximation's correlation on PBEsol's orbitals, in our DFT code, as single points without spin on the r²SCAN+rVV10 structures, and rSE adds renormalised single excitations. The slabs have one shifted k-point, or 2×2 where that needed a large correction, and 10 Å or more of vacuum, and the response a cutoff of 200 eV, with our DFT code's own corrections for the mesh and that cutoff. A 2×2 mesh moved three such energies by at most 2%, and six with large corrections by 1 to 22% (about 0.02 eV at most). 400 eV moved three on Si(100) by about 1%. These values haven't been checked against measurements.", "k_mesh": "1×1", "reaction": "O(surface) + H₂S(g) → S(surface) + H₂O(g)", "mean_from_the_starting_surface_eV": {"RPA": 0.29, "RPA+rSE": 0.47}, "doubts": ["rSE may overbind on a metal with an empty d shell: against 13 measured adsorptions on TiO₂ it did so by a mean 29% (0.23 eV), where the plain RPA erred by 8%."]}, "run_times": ["r²SCAN+rVV10 relaxation of the starting surface in our DFT code, with other functionals' single points (108 atoms): 774 s on 16 vCPUs (AMD EPYC).", "r²SCAN+rVV10 relaxations of a gas in our DFT code, with other functionals' single points, 4 runs (2 to 3 atoms): 143 to 800 s each on 8 vCPUs (AMD EPYC).", "relaxations with the treatment undone, on the learned potential PET-MAD-S (1.6): 448 s on 16 vCPUs (AMD EPYC).", "HSE06 single points in our DFT code, from r²SCAN+rVV10's states (108 atoms): 64 s on one H200.", "basin hopping on the learned potentials PET-MAD-XS and PET-MAD-S (1.6), 2 runs (108 atoms): 1,276 to 2,851 s each on 16 vCPUs (AMD EPYC).", "random changes to structures, with no calculation: 7 s on 4 vCPUs (Intel Xeon).", "relaxations with a learned potential, and not DFT, 2 runs (108 atoms): 2 to 20 s each on one shared H100.", "r²SCAN+rVV10 relaxations of a coverage's candidates in our DFT code, with other functionals' single points (108 atoms): 4,309 s on 16 vCPUs (Intel Xeon 6975P-C).", "HSE06 single points in our DFT code, from r²SCAN+rVV10's states (108 atoms): 2,490 s on 32 vCPUs (Intel Xeon).", "the RPA on PBEsol's orbitals, in our DFT code, 3 runs (3 to 108 atoms): 13 to 65 s each on one H100.", "the RPA on PBEsol's orbitals, in our DFT code (108 atoms): 60 s on one H200."]}